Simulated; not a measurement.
{"formula": "Nb2PtAl3", "space_group": "P6_3/mmc", "property": "electric field gradients and quadrupole couplings", "method": {"name": "r²SCAN", "program": "dft", "known_error": "These runs use's own PAW data, which differ from the ground state's."}, "notes": ["The gradients are for atoms at rest. Vzz is the tensor's principal value of largest size. A coupling is the size of eQVzz/h, for the isotope's tabulated quadrupole moment Q (Stone, IAEA, INDC(NDS)-0833, 2021).", "Spin–orbit coupling is left out, which can move the gradients at and beside Pt. In our tests it moved some heavy elements' by next to nothing, and Bi's in Bi₂Se₃ by over half.", "We haven't compared a gradient at Pt with measurement, so the known error doesn't cover it."], "caution": "Some of these results are doubtful; see the notes after them.", "values": {"sites": {"Nb": {"Vzz_1e21_V_per_m2": -2.42, "asymmetry": 0.0, "isotope": "93Nb", "quadrupole_coupling_size_MHz": 18.7, "highest_NQR_line_MHz": 3.12}, "Pt": {"Vzz_1e21_V_per_m2": 7.36, "asymmetry": 0.0, "Vzz_axis": "along c"}, "Al": {"Vzz_1e21_V_per_m2": -0.93, "asymmetry": 0.31, "isotope": "27Al", "quadrupole_coupling_size_MHz": 3.3, "highest_NQR_line_MHz": 0.972}}}, "structure": {"cell": {"a": 5.202, "c": 7.986}, "sites": [["Nb", "4f", "1/3", "2/3", 0.0728], ["Pt", "2a", 0, 0, 0], ["Al", "6h", 0.8291, 0.6582, 0.25]], "relaxed_in": "r²SCAN", "starting_structure": "a calculated one from the Open Quantum Materials Database"}, "ground_state": {"method": "r²SCAN", "program": "dft", "energy_above_hull_meV_per_atom": 0, "magnetic_order": "none"}, "notes_on_the_results": {"notes": ["By Löwdin's projections in the DFT code, Pt's d orbitals hold 8.96 electrons, and dxy + dx²−y² − (dxz + dyz)/2 − dz² is −0.02, with z along the axis of Vzz. These counts move charge from anions to cations, so they compare only between sites with like neighbours, and to about 0.03 electron. A positive imbalance makes Vzz more positive, but uneven p orbitals, which aren't counted, often outweigh it.", "The gradient at Pt is what is left of large parts that cancel.", "At Nb and Al, a coarser mesh of k-points may change the gradient by up to a quarter, or by 0.04 × 10²¹ V/m² where it is small."]}, "run_times": {"this_property": ["r²SCAN single point with electric field gradients (12 atoms, 1,152 k-points): 23 s on 4 vCPUs (Intel Xeon).", "r²SCAN single point with electric field gradients on a coarser k-mesh as a check (12 atoms, 700 k-points): 28 s on 4 vCPUs (Intel Xeon).", "r²SCAN single point (12 atoms, 700 k-points): 16 s on 4 vCPUs (AMD EPYC).", "Together these used 4.5 vCPU-minutes."]}}